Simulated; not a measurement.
{"formula": "CeCuGe", "space_group": "P6_3/mmc", "property": "a calculation that gave no result", "of": {"calculation": "magnetocrystalline anisotropy", "settings": {"functional": "r2SCAN", "self-consistent": false}}, "method": {"name": "magnetocrystalline anisotropy, for the crystal as relaxed in r²SCAN", "program": "dft"}, "notes": ["The remaining notes are on the crystal's structure and ground state.", "r²SCAN leaves the 4f electron of trivalent Ce at the Fermi level, which can make an insulator a metal. A partly filled 4f shell has several states in r²SCAN, and a calculation can end in one that is up to 0.1 eV per atom above the lowest.", "r²SCAN can give a metal moments that are too large, or that the real one lacks, and can choose the wrong order."], "caution": "The crystal's structure or ground state is in some doubt; see the notes after the results.", "structure": {"cell": {"a": 4.264, "c": 8.068}, "sites": [["Ce", "2a", 0, 0, 0], ["Cu", "2c", "1/3", "2/3", 0.25], ["Ge", "2d", "1/3", "2/3", 0.75]], "relaxed_in": "r²SCAN", "starting_structure": "a measured one from the Crystallography Open Database"}, "ground_state": {"method": "r²SCAN", "program": "dft", "energy_above_hull_meV_per_atom": 0, "magnetic_order": "ferromagnetic", "kind_of_order_is_decided_in_this_method": false}, "notes_on_the_results": {"notes": ["The anisotropy is not settled, since the spins' response to spin–orbit coupling could not be solved.", "The remaining notes are on the crystal's structure and ground state.", "Learned potentials relaxed some other structures of this formula and put them higher, and DFT didn't calculate them, so one may still be lower.", "The magnetic order is undecided, since the lowest states are too close to rank with confidence."]}, "run_times": {"this_calculation": ["r²SCAN single point with force-theorem magnetic anisotropy, stopped by an error (6 atoms, 405 k-points, spin-polarised): 33 s on 16 vCPUs (AMD EPYC)."]}}